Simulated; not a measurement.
{"formula": "Rb2C2O4", "space_group": "Pbam", "property": "electric field gradients and quadrupole couplings", "method": {"name": "r²SCAN", "program": "dft", "known_error": "In our tests on 74 crystals, 83 quadrupole couplings of various elements lay typically 10% from the measured ones, and within 25% four times in five, though small ones can be far off."}, "notes": ["The gradients are for atoms at rest. Vzz is the tensor's principal value of largest size. A coupling is the size of eQVzz/h, for the isotope's tabulated quadrupole moment Q (Stone, IAEA, INDC(NDS)-0833, 2021). A site's number counts its element's sites in the structure's order.", "The remaining notes are on the crystal's structure and ground state.", "The gap in r²SCAN is typically 20 to 30% too narrow, by our tests."], "values": {"sites": {"Rb": {"Vzz_1e21_V_per_m2": 2.44, "asymmetry": 0.32, "Vzz_axis": "at 66° to its shortest bond (to O)", "isotope": "87Rb", "quadrupole_coupling_size_MHz": 7.86, "highest_NQR_line_MHz": 4.0}, "C": {"Vzz_1e21_V_per_m2": 3.85, "asymmetry": 0.19}, "O1": {"Vzz_1e21_V_per_m2": -13.8, "asymmetry": 0.38, "isotope": "17O", "quadrupole_coupling_size_MHz": 8.54, "highest_NQR_line_MHz": 2.5}, "O2": {"Vzz_1e21_V_per_m2": -13.9, "asymmetry": 0.34, "isotope": "17O", "quadrupole_coupling_size_MHz": 8.58, "highest_NQR_line_MHz": 2.52}}}, "structure": {"cell": {"a": 6.307, "b": 11.304, "c": 3.601}, "sites": [["Rb", "4g", 0.0957, 0.1514, 0], ["C", "4h", 0.0682, 0.4411, 0.5], ["O", "4h", 0.0325, 0.6549, 0.5], ["O", "4h", 0.2338, 0.9524, 0.5]], "relaxed_in": "r²SCAN", "starting_structure": "a calculated one from the Materials Project"}, "ground_state": {"method": "r²SCAN", "program": "dft", "energy_above_hull_meV_per_atom": 29, "magnetic_order": "none"}, "run_times": {"this_property": ["r²SCAN single point with electric field gradients (16 atoms, 150 k-points): 12 s on 4 vCPUs (AMD EPYC)."]}}